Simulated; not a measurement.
{"formula": "Zr2Ni2Sn", "space_group": "P4_2/mnm", "property": "phonon spectrum", "method": {"name": "harmonic phonons by finite displacements in r²SCAN", "program": "The DFT code for the forces and phonopy 4.13 for the interpolation, with our own scripts for the force constants and sums", "known_error": "In our tests on crystals that r²SCAN makes metals without moments, the entropy at 298 K was typically 2% from the measured one and at worst 13% too low (13 crystals), the highest optical frequency at Γ, without any longitudinal shift, typically 4% and at worst 14% (14), and the zone's boundary wasn't tested."}, "notes": ["The force constants are from frozen waves at 6 distinct wavevectors, on a superlattice that is at least 13 Å across.", "The electrons are smeared by 0.15 eV, which weakens any anomaly that comes from the Fermi surface.", "The sums over the modes are given whether or not the crystal survives to each temperature, and leave out anharmonicity, thermal expansion and the electrons' part.", "The k-points can move a metal's low modes far: in our tests a denser mesh raised one by half in one metal, and made a large imaginary one real in another.", "An instability that the Fermi surface causes between the calculated wavevectors could be missed, as could a weak one to a uniform strain.", "The Debye temperature is that of a Debye spectrum with the same mean frequency, and can lie far from the usual one, which rests on the sound waves.", "The dispersion's lines are in the reciprocal axes of the conventional cell, and run from Γ up to the wave that doubles the primitive cell. A point with * is interpolated, which is least sure for the lowest branches, and can make a real mode imaginary.", "The values leave out spin–orbit coupling."], "structure": {"cell": {"a": 7.067, "c": 6.82}, "sites": [["Zr", "4f", 0.1556, 0.1556, 0], ["Zr", "4g", 0.3178, 0.6822, 0], ["Ni", "8j", 0.3743, 0.3743, 0.215], ["Sn", "4d", 0, 0.5, 0.25]], "relaxed_in": "r²SCAN", "starting_structure": "a calculated one from the Materials Project"}, "values": {"has_imaginary_modes": false, "highest_frequency_cm-1": 252, "optical_frequencies_at_gamma_cm-1": [86, 91, 101, 101, 104, 109, 109, 113, 113, 114, 114, 115, 115, 116, 126, 126, 131, 134, 135, 135, 143, 145, 145, 153, 154, 154, 156, 157, 159, 161, 161, 165, 168, 169, 169, 170, 172, 172, 177, 179, 182, 182, 182, 191, 191, 198, 204, 204, 206, 206, 209, 213, 213, 236, 237, 238, 252], "frequencies_at_zone_boundary_cm-1": {"X": [65, 65, 66, 66, 93, 93, 99, 99, 108, 108, 111, 111, 121, 121, 121, 121, 123, 123, 126, 126, 127, 127, 137, 137, 138, 138, 149, 149, 150, 150, 155, 155, 156, 156, 163, 163, 167, 167, 168, 168, 176, 176, 188, 188, 193, 193, 195, 195, 198, 198, 200, 200, 208, 208, 211, 211, 238, 238, 243, 243], "Z": [68, 68, 68, 68, 93, 93, 102, 102, 105, 105, 110, 110, 115, 115, 119, 119, 125, 125, 135, 135, 138, 138, 148, 148, 152, 152, 156, 156, 158, 158, 159, 159, 160, 160, 168, 168, 168, 168, 171, 171, 173, 173, 186, 186, 188, 188, 194, 194, 198, 198, 200, 200, 204, 204, 207, 207, 236, 236, 245, 245], "R": [74, 74, 76, 76, 87, 87, 95, 95, 113, 113, 116, 116, 120, 120, 123, 123, 129, 129, 135, 135, 137, 137, 139, 139, 146, 146, 147, 147, 155, 155, 158, 158, 163, 163, 165, 165, 170, 170, 170, 170, 179, 179, 187, 187, 190, 190, 194, 194, 198, 198, 200, 200, 201, 201, 206, 206, 240, 240, 242, 242], "A": [80, 80, 92, 92, 100, 100, 101, 101, 101, 101, 102, 102, 106, 106, 107, 107, 132, 132, 135, 135, 140, 140, 141, 141, 145, 145, 152, 152, 154, 154, 156, 156, 171, 171, 174, 174, 178, 178, 179, 179, 179, 179, 182, 182, 186, 186, 194, 194, 196, 196, 197, 197, 198, 198, 205, 205, 239, 239, 244, 244], "M": [84, 84, 84, 84, 85, 85, 90, 90, 91, 91, 110, 110, 113, 113, 124, 124, 125, 125, 134, 134, 134, 134, 137, 137, 149, 149, 150, 150, 151, 151, 154, 154, 155, 155, 164, 164, 167, 167, 167, 167, 170, 170, 184, 184, 193, 193, 196, 196, 198, 198, 200, 200, 206, 206, 210, 210, 239, 239, 245, 245]}, "dispersion_cm-1": {"(ζ, 0, 0)": {"ζ = 0": [0, 0, 0, 86, 91, 101, 101, 104, 109, 109, 113, 113, 114, 114, 115, 115, 116, 126, 126, 131, 134, 135, 135, 143, 145, 145, 153, 154, 154, 156, 157, 159, 161, 161, 165, 168, 169, 169, 170, 172, 172, 177, 179, 182, 182, 182, 191, 191, 198, 204, 204, 206, 206, 209, 213, 213, 236, 237, 238, 252], "ζ = 1/4*": [34, 35, 61, 85, 91, 93, 96, 100, 107, 110, 111, 112, 115, 115, 117, 118, 118, 125, 128, 133, 133, 133, 137, 139, 143, 143, 148, 150, 153, 156, 158, 159, 161, 161, 163, 163, 164, 167, 168, 169, 171, 174, 185, 187, 187, 188, 192, 192, 195, 203, 203, 206, 208, 210, 210, 212, 237, 238, 238, 249], "ζ = 1/2": [65, 65, 66, 66, 93, 93, 99, 99, 108, 108, 111, 111, 121, 121, 121, 121, 123, 123, 126, 126, 127, 127, 137, 137, 138, 138, 149, 149, 150, 150, 155, 155, 156, 156, 163, 163, 167, 167, 168, 168, 176, 176, 188, 188, 193, 193, 195, 195, 198, 198, 200, 200, 208, 208, 211, 211, 238, 238, 243, 243]}, "(ζ, ζ, 0)": {"ζ = 0": [0, 0, 0, 86, 91, 101, 101, 104, 109, 109, 113, 113, 114, 114, 115, 115, 116, 126, 126, 131, 134, 135, 135, 143, 145, 145, 153, 154, 154, 156, 157, 159, 161, 161, 165, 168, 169, 169, 170, 172, 172, 177, 179, 182, 182, 182, 191, 191, 198, 204, 204, 206, 206, 209, 213, 213, 236, 237, 238, 252], "ζ = 1/4*": [46, 47, 84, 85, 91, 93, 96, 98, 98, 101, 112, 113, 113, 114, 118, 119, 122, 123, 123, 131, 134, 135, 139, 142, 143, 145, 149, 149, 149, 154, 156, 156, 161, 162, 163, 165, 165, 167, 169, 169, 170, 173, 181, 190, 190, 192, 193, 193, 195, 199, 206, 206, 206, 208, 208, 212, 238, 239, 240, 247], "ζ = 1/2": [84, 84, 84, 84, 85, 85, 90, 90, 91, 91, 110, 110, 113, 113, 124, 124, 125, 125, 134, 134, 134, 134, 137, 137, 149, 149, 150, 150, 151, 151, 154, 154, 155, 155, 164, 164, 167, 167, 167, 167, 170, 170, 184, 184, 193, 193, 196, 196, 198, 198, 200, 200, 206, 206, 210, 210, 239, 239, 245, 245]}, "(0, 0, ζ)": {"ζ = 0": [0, 0, 0, 86, 91, 101, 101, 104, 109, 109, 113, 113, 114, 114, 115, 115, 116, 126, 126, 131, 134, 135, 135, 143, 145, 145, 153, 154, 154, 156, 157, 159, 161, 161, 165, 168, 169, 169, 170, 172, 172, 177, 179, 182, 182, 182, 191, 191, 198, 204, 204, 206, 206, 209, 213, 213, 236, 237, 238, 252], "ζ = 1/4*": [36, 36, 59, 88, 95, 95, 100, 103, 103, 105, 111, 111, 115, 115, 118, 118, 120, 121, 128, 134, 140, 142, 142, 143, 149, 149, 151, 153, 158, 159, 160, 160, 162, 162, 162, 168, 168, 169, 169, 171, 176, 176, 183, 183, 183, 183, 194, 194, 195, 203, 203, 203, 206, 209, 209, 209, 236, 237, 240, 249], "ζ = 1/2": [68, 68, 68, 68, 93, 93, 102, 102, 105, 105, 110, 110, 115, 115, 119, 119, 125, 125, 135, 135, 138, 138, 148, 148, 152, 152, 156, 156, 158, 158, 159, 159, 160, 160, 168, 168, 168, 168, 171, 171, 173, 173, 186, 186, 188, 188, 194, 194, 198, 198, 200, 200, 204, 204, 207, 207, 236, 236, 245, 245]}}, "density_of_states": {"bin_width_cm-1": 20, "percent_of_modes": [0, 0, 1, 3, 7, 14, 12, 16, 16, 14, 10, 4, 3]}, "mean_frequency_cm-1": 154, "mean_frequency_by_element_cm-1": {"Zr": 154, "Ni": 168, "Sn": 127}, "debye_temperature_of_the_mean_frequency_K": 296, "widest_gap_cm-1": 23, "branch_groups": [{"branches": 56, "range_cm-1": [0, 213], "kinetic_energy_percent": {"Zr": 42, "Ni": 36, "Sn": 21}}, {"branches": 4, "range_cm-1": [236, 252], "kinetic_energy_percent": {"Ni": 89}}], "zero_point_energy_meV_per_atom": 28.7, "vibrational_free_energy_meV_per_atom": {"50 K": 28, "100 K": 25, "200 K": 6, "298 K": -25, "600 K": -161, "1000 K": -402}, "vibrational_entropy_J_per_K_mol_atoms": {"50 K": 2.8, "100 K": 11.1, "200 K": 24.9, "298 K": 34.2, "600 K": 51.2, "1000 K": 63.8}, "isochoric_heat_capacity_J_per_K_mol_atoms": {"50 K": 7.1, "100 K": 16.7, "200 K": 22.4, "298 K": 23.7, "600 K": 24.6, "1000 K": 24.8}, "isochoric_specific_heat_at_298_K_J_per_g_K": 0.284, "mean_on_site_force_constant_N_per_m": {"Zr": 137, "Ni": 104, "Sn": 122}, "rms_displacement_along_one_axis_at_298_K_Å": {"Zr": 0.072, "Ni": 0.079, "Sn": 0.074}, "rms_displacement_along_one_axis_at_0_K_Å": {"Zr": 0.037, "Ni": 0.043, "Sn": 0.035}, "rms_displacement_by_axis_at_298_K_Å": {"Zr": {"c": 0.07, "perpendicular to c": 0.072}, "Ni": {"c": 0.087, "perpendicular to c": 0.075}, "Sn": {"c": 0.081, "perpendicular to c": 0.07}}}, "ground_state": {"method": "r²SCAN", "program": "dft", "energy_above_hull_meV_per_atom": 37, "magnetic_order": "none"}, "notes_on_the_results": {"notes": ["The zone's boundary is listed only where a wave doubles the cell. The softest mode there has 44% of its kinetic energy on Zr, 32% on Sn and 24% on Ni, and moves the atoms mostly along c."]}, "run_times": {"this_property": ["r²SCAN single point, 43 runs: from 12 s (20 atoms, 256 k-points) to 9.9 min (40 atoms, 128 k-points) on 16 vCPUs, summing to 2.3 h.", "phonopy, phonon spectrum and thermal properties from given force constants (20 atoms): 2 s on 4 vCPUs (AMD EPYC).", "phonopy, phonon density of states from given force constants (20 atoms): 1 s on 4 vCPUs (AMD EPYC).", "phonopy, phonon dispersion from given force constants (20 atoms): 1 s on 4 vCPUs (AMD EPYC).", "Together these used 37 vCPU-hours."]}}